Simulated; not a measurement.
{"material": "amorphous Be₀.₉Si₀.₁O₁.₁ on 4H-SiC", "family": "amorphous insulators on GaN and silicon carbide", "design": {"channel": "4H-SiC", "host": "Be", "guest": "Si", "share": 0.1, "nitrogen": 0}, "what": "one periodic stack of amorphous Be₀.₉Si₀.₁O₁.₁ and 4H-SiC(0001), with two interfaces", "formula": "Be59C120H24O83Si126", "method": "Quenched from the melt with the learned potential PET-MAD, and partly relaxed in r²SCAN with the channel's inner planes held. The barriers use this stack's line-up, HSE06 edges for the channel, and dielectric-dependent PBE0 edges for the vibrating glass. The channel is two mirrored halves, whose backs are capped with hydrogen and face each other across a gap.", "check_against_measurements": {"summary": "Barriers for holes were compared with 18 photoemission values from three groups, mostly of simple oxides on GaN. A change of insulator within one group's values was 0.63 eV off, against 1.03 eV for predicting no change, but among the metal oxides alone it was hardly better than predicting no change. Barriers for electrons failed the same check (1.6 eV off, no better than no change), and oxynitrides, the interface's own dipole and the other properties are unchecked.", "properties": {"barrier for holes": {"bar": "missed, with an error in a change of 0.63 eV, where 0.5 was allowed and predicting no change gives 1.03", "least_change_taken_as_resolved": "0.65 eV"}}, "failed": {"barrier for electrons": "an error in a change of 1.63 eV, against a bar of 0.50 and 1.60 for predicting no change"}}, "known_limit": "Against 12 measured cases on GaN and SiC, ten of this method's conduction edges were within about 0.8 eV, as often high as low. MgO's was about 3 eV too low, and that of an oxide of Al and Ti 1.5 eV too high. So a change in the barrier for electrons between insulators was no better than predicting none.", "caveats": ["By our own rule, a cell is partly crystallised if its cations' strongest Bragg peak is over half a perfect crystal's. Glassy ones have 0.15 to 0.4 of it, and some lie between.", "The hybrid's gaps of these glasses can miss those of real films by about 2 eV either way. Silica's is 9.9 eV against a measured 8.9 (Afanas'ev and Stesmans, 2000), and MgO's barriers on GaN are 2.3 eV for holes and 0.1 for electrons, against a measured 1.2 and 2.8 (Supardan and colleagues, 2019)."], "quench_ps": 14.4, "partly_crystallised": false, "strongest_bragg_peak_of_the_cations": 0.167, "barriers_ev": {"electrons": 2.103, "holes": 3.243}, "r2scan_gap_at_one_k_point_ev": 1.888, "largest_force_left_ev_angstrom": 0.061, "structure_from_learned_potential": {"lattice_angstrom": [[9.228, 5.328, 0.0], [-9.228, 5.328, 0.0], [0.0, 0.0, 44.794]], "sites_fractional": [["Si", 0.0017, 0.5186, 0.6144], ["Si", 0.17, 0.8458, 0.6099], ["Si", 0.0007, 0.0017, 0.6138], ["Si", 0.1701, 0.3432, 0.6129], ["Si", 0.3358, 0.6737, 0.6112], ["Si", 0.3351, 0.1773, 0.6119], ["Si", 0.5036, 0.5101, 0.6118], ["Si", 0.6699, 0.8378, 0.6118], ["Si", 0.5017, 0.0069, 0.6137], ["Si", 0.6683, 0.3319, 0.6119], ["Si", 0.8269, 0.669, 0.6113], ["Si", 0.8283, 0.1645, 0.6124], ["C", 0.17, 0.6754, 0.5978], ["C", 0.3378, 0.0108, 0.5977], ["C", 0.1651, 0.1721, 0.5988], ["C", 0.3349, 0.5053, 0.5973], ["C", 0.5027, 0.8398, 0.5986], ["C", 0.5042, 0.3414, 0.5987], ["C", 0.6657, 0.6721, 0.5965], ["C", 0.8369, 0.0037, 0.598], ["C", 0.6672, 0.1685, 0.5968], ["C", 0.8319, 0.5035, 0.5983], ["C", 0.9975, 0.8358, 0.5977], ["C", 0.999, 0.3415, 0.6015], ["Si", 0.1669, 0.6677, 0.5557], ["Si", 0.3348, 0.0024, 0.5557], ["Si", 0.1659, 0.1673, 0.5562], ["Si", 0.3336, 0.5006, 0.5555], ["Si", 0.5007, 0.8348, 0.5561], ["Si", 0.5009, 0.3347, 0.556], ["Si", 0.6663, 0.6675, 0.5551], ["Si", 0.8341, 0.0005, 0.5559], ["Si", 0.6666, 0.1665, 0.5555], ["Si", 0.8332, 0.5003, 0.556], ["Si", 0.999, 0.8338, 0.5557], ["Si", 0.9995, 0.3351, 0.557], ["C", 0.1667, 0.5, 0.5416], ["C", 0.3333, 0.8333, 0.5416], ["C", 0.1667, 1.0, 0.5416], ["C", 0.3333, 0.3333, 0.5416], ["C", 0.5, 0.6667, 0.5416], ["C", 0.5, 0.1667, 0.5416], ["C", 0.6667, 0.5, 0.5416], ["C", 0.8333, 0.8333, 0.5416], ["C", 0.6667, 1.0, 0.5416], ["C", 0.8333, 0.3333, 0.5416], ["C", 0.0, 0.6667, 0.5416], ["C", 0.0, 0.1667, 0.5416], ["Si", 0.1667, 0.5, 0.4994], ["Si", 0.3333, 0.8333, 0.4994], ["Si", 0.1667, 1.0, 0.4994], ["Si", 0.3333, 0.3333, 0.4994], ["Si", 0.5, 0.6667, 0.4994], ["Si", 0.5, 0.1667, 0.4994], ["Si", 0.6667, 0.5, 0.4994], ["Si", 0.8333, 0.8333, 0.4994], ["Si", 0.6667, 1.0, 0.4994], ["Si", 0.8333, 0.3333, 0.4994], ["Si", 0.0, 0.6667, 0.4994], ["Si", 0.0, 0.1667, 0.4994], ["C", 0.1667, 0.6667, 0.4853], ["C", 0.3333, 0.0, 0.4853], ["C", 0.1667, 0.1667, 0.4853], ["C", 0.3333, 0.5, 0.4853], ["C", 0.5, 0.8333, 0.4853], ["C", 0.5, 0.3333, 0.4853], ["C", 0.6667, 0.6667, 0.4853], ["C", 0.8333, 0.0, 0.4853], ["C", 0.6667, 0.1667, 0.4853], ["C", 0.8333, 0.5, 0.4853], ["C", 0.0, 0.8333, 0.4853], ["C", 0.0, 0.3333, 0.4853], ["Si", 0.1667, 0.6667, 0.4431], ["Si", 0.3333, 0.0, 0.4431], ["Si", 0.1667, 0.1667, 0.4431], ["Si", 0.3333, 0.5, 0.4431], ["Si", 0.5, 0.8333, 0.4431], ["Si", 0.5, 0.3333, 0.4431], ["Si", 0.6667, 0.6667, 0.4431], ["Si", 0.8333, 0.0, 0.4431], ["Si", 0.6667, 0.1667, 0.4431], ["Si", 0.8333, 0.5, 0.4431], ["Si", 0.0, 0.8333, 0.4431], ["Si", 0.0, 0.3333, 0.4431], ["C", 1.0, 0.5, 0.4292], ["C", 0.1667, 0.8333, 0.4292], ["C", 0.0, 0.0, 0.4292], ["C", 0.1667, 0.3333, 0.4292], ["C", 0.3333, 0.6667, 0.4292], ["C", 0.3333, 0.1667, 0.4292], ["C", 0.5, 0.5, 0.4292], ["C", 0.6667, 0.8333, 0.4292], ["C", 0.5, 1.0, 0.4292], ["C", 0.6667, 0.3333, 0.4292], ["C", 0.8333, 0.6667, 0.4292], ["C", 0.8333, 0.1667, 0.4292], ["Si", 1.0, 0.5, 0.3869], ["Si", 0.1667, 0.8333, 0.3869], ["Si", 0.0, 0.0, 0.3869], ["Si", 0.1667, 0.3333, 0.3869], ["Si", 0.3333, 0.6667, 0.3869], ["Si", 0.3333, 0.1667, 0.3869], ["Si", 0.5, 0.5, 0.3869], ["Si", 0.6667, 0.8333, 0.3869], ["Si", 0.5, 1.0, 0.3869], ["Si", 0.6667, 0.3333, 0.3869], ["Si", 0.8333, 0.6667, 0.3869], ["Si", 0.8333, 0.1667, 0.3869], ["C", 0.1667, 0.6667, 0.3729], ["C", 0.3333, 0.0, 0.3729], ["C", 0.1667, 0.1667, 0.3729], ["C", 0.3333, 0.5, 0.3729], ["C", 0.5, 0.8333, 0.3729], ["C", 0.5, 0.3333, 0.3729], ["C", 0.6667, 0.6667, 0.3729], ["C", 0.8333, 0.0, 0.3729], ["C", 0.6667, 0.1667, 0.3729], ["C", 0.8333, 0.5, 0.3729], ["C", 0.0, 0.8333, 0.3729], ["C", 0.0, 0.3333, 0.3729], ["H", 0.1667, 0.6667, 0.349], ["H", 0.3333, 0.0, 0.349], ["H", 0.1667, 0.1667, 0.349], ["H", 0.3333, 0.5, 0.349], ["H", 0.5, 0.8333, 0.349], ["H", 0.5, 0.3333, 0.349], ["H", 0.6667, 0.6667, 0.349], ["H", 0.8333, 0.0, 0.349], ["H", 0.6667, 0.1667, 0.349], ["H", 0.8333, 0.5, 0.349], ["H", 0.0, 0.8333, 0.349], ["H", 0.0, 0.3333, 0.349], ["Si", 0.0021, 0.5004, 0.0005], ["Si", 0.1668, 0.8352, 0.0017], ["Si", 0.9924, 0.9976, 0.9999], ["Si", 0.1634, 0.3355, 0.9986], ["Si", 0.3367, 0.6694, 0.0002], ["Si", 0.3339, 0.1639, 0.0028], ["Si", 0.501, 0.4916, 0.9986], ["Si", 0.6668, 0.8385, 0.0022], ["Si", 0.4977, 0.0022, 0.0019], ["Si", 0.6706, 0.3366, 0.0005], ["Si", 0.8443, 0.6672, 0.9988], ["Si", 0.8334, 0.1714, 0.0003], ["C", 0.1694, 0.6689, 0.014], ["C", 0.3323, 0.999, 0.016], ["C", 0.1641, 0.1669, 0.0124], ["C", 0.3353, 0.4991, 0.0121], ["C", 0.5003, 0.8353, 0.0153], ["C", 0.5006, 0.3315, 0.0153], ["C", 0.6689, 0.6661, 0.0107], ["C", 0.8323, 0.0031, 0.015], ["C", 0.6659, 0.1673, 0.0141], ["C", 0.8361, 0.5011, 0.015], ["C", 0.0009, 0.8366, 0.0146], ["C", 0.0008, 0.3331, 0.015], ["Si", 0.167, 0.6669, 0.0562], ["Si", 0.3332, 0.9997, 0.0573], ["Si", 0.1655, 0.1668, 0.0558], ["Si", 0.3334, 0.4994, 0.0555], ["Si", 0.4999, 0.8337, 0.0569], ["Si", 0.5004, 0.3335, 0.0567], ["Si", 0.667, 0.6659, 0.0553], ["Si", 0.8334, 0.0009, 0.0567], ["Si", 0.6669, 0.1671, 0.0563], ["Si", 0.834, 0.5004, 0.0563], ["Si", 0.9999, 0.8338, 0.0564], ["Si", 0.0002, 0.3331, 0.0564], ["C", 0.1667, 0.5, 0.0701], ["C", 0.3333, 0.8333, 0.0701], ["C", 0.1667, 1.0, 0.0701], ["C", 0.3333, 0.3333, 0.0701], ["C", 0.5, 0.6667, 0.0701], ["C", 0.5, 0.1667, 0.0701], ["C", 0.6667, 0.5, 0.0701], ["C", 0.8333, 0.8333, 0.0701], ["C", 0.6667, 1.0, 0.0701], ["C", 0.8333, 0.3333, 0.0701], ["C", 0.0, 0.6667, 0.0701], ["C", 0.0, 0.1667, 0.0701], ["Si", 0.1667, 0.5, 0.1124], ["Si", 0.3333, 0.8333, 0.1124], ["Si", 0.1667, 1.0, 0.1124], ["Si", 0.3333, 0.3333, 0.1124], ["Si", 0.5, 0.6667, 0.1124], ["Si", 0.5, 0.1667, 0.1124], ["Si", 0.6667, 0.5, 0.1124], ["Si", 0.8333, 0.8333, 0.1124], ["Si", 0.6667, 1.0, 0.1124], ["Si", 0.8333, 0.3333, 0.1124], ["Si", 0.0, 0.6667, 0.1124], ["Si", 0.0, 0.1667, 0.1124], ["C", 0.1667, 0.6667, 0.1265], ["C", 0.3333, 0.0, 0.1265], ["C", 0.1667, 0.1667, 0.1265], ["C", 0.3333, 0.5, 0.1265], ["C", 0.5, 0.8333, 0.1265], ["C", 0.5, 0.3333, 0.1265], ["C", 0.6667, 0.6667, 0.1265], ["C", 0.8333, 0.0, 0.1265], ["C", 0.6667, 0.1667, 0.1265], ["C", 0.8333, 0.5, 0.1265], ["C", 0.0, 0.8333, 0.1265], ["C", 0.0, 0.3333, 0.1265], ["Si", 0.1667, 0.6667, 0.1686], ["Si", 0.3333, 0.0, 0.1686], ["Si", 0.1667, 0.1667, 0.1686], ["Si", 0.3333, 0.5, 0.1686], ["Si", 0.5, 0.8333, 0.1686], ["Si", 0.5, 0.3333, 0.1686], ["Si", 0.6667, 0.6667, 0.1686], ["Si", 0.8333, 0.0, 0.1686], ["Si", 0.6667, 0.1667, 0.1686], ["Si", 0.8333, 0.5, 0.1686], ["Si", 0.0, 0.8333, 0.1686], ["Si", 0.0, 0.3333, 0.1686], ["C", 1.0, 0.5, 0.1826], ["C", 0.1667, 0.8333, 0.1826], ["C", 0.0, 0.0, 0.1826], ["C", 0.1667, 0.3333, 0.1826], ["C", 0.3333, 0.6667, 0.1826], ["C", 0.3333, 0.1667, 0.1826], ["C", 0.5, 0.5, 0.1826], ["C", 0.6667, 0.8333, 0.1826], ["C", 0.5, 1.0, 0.1826], ["C", 0.6667, 0.3333, 0.1826], ["C", 0.8333, 0.6667, 0.1826], ["C", 0.8333, 0.1667, 0.1826], ["Si", 1.0, 0.5, 0.2248], ["Si", 0.1667, 0.8333, 0.2248], ["Si", 0.0, 0.0, 0.2248], ["Si", 0.1667, 0.3333, 0.2248], ["Si", 0.3333, 0.6667, 0.2248], ["Si", 0.3333, 0.1667, 0.2248], ["Si", 0.5, 0.5, 0.2248], ["Si", 0.6667, 0.8333, 0.2248], ["Si", 0.5, 1.0, 0.2248], ["Si", 0.6667, 0.3333, 0.2248], ["Si", 0.8333, 0.6667, 0.2248], ["Si", 0.8333, 0.1667, 0.2248], ["C", 0.1667, 0.6667, 0.2389], ["C", 0.3333, 0.0, 0.2389], ["C", 0.1667, 0.1667, 0.2389], ["C", 0.3333, 0.5, 0.2389], ["C", 0.5, 0.8333, 0.2389], ["C", 0.5, 0.3333, 0.2389], ["C", 0.6667, 0.6667, 0.2389], ["C", 0.8333, 0.0, 0.2389], ["C", 0.6667, 0.1667, 0.2389], ["C", 0.8333, 0.5, 0.2389], ["C", 0.0, 0.8333, 0.2389], ["C", 0.0, 0.3333, 0.2389], ["H", 0.1667, 0.6667, 0.2628], ["H", 0.3333, 0.0, 0.2628], ["H", 0.1667, 0.1667, 0.2628], ["H", 0.3333, 0.5, 0.2628], ["H", 0.5, 0.8333, 0.2628], ["H", 0.5, 0.3333, 0.2628], ["H", 0.6667, 0.6667, 0.2628], ["H", 0.8333, 0.0, 0.2628], ["H", 0.6667, 0.1667, 0.2628], ["H", 0.8333, 0.5, 0.2628], ["H", 0.0, 0.8333, 0.2628], ["H", 0.0, 0.3333, 0.2628], ["O", 0.4161, 0.0728, 0.7351], ["Be", 0.155, 0.161, 0.7761], ["Be", 0.2749, 0.5524, 0.8801], ["O", 0.3382, 0.1495, 0.966], ["Be", 0.7933, 0.1677, 0.9272], ["Be", 0.6579, 0.29, 0.8922], ["Be", 0.2783, 0.9778, 0.7176], ["O", 0.1505, 0.8565, 0.7361], ["O", 0.1483, 0.7862, 0.8595], ["O", 0.3979, 0.2756, 0.8656], ["O", 0.0143, 0.4918, 0.9653], ["O", 0.3326, 0.0021, 0.9171], ["Be", 0.1217, 0.2947, 0.6791], ["O", 0.3603, 0.5714, 0.6948], ["O", 0.3328, 0.0452, 0.8317], ["O", 0.6702, 0.3043, 0.648], ["Be", 0.0448, 0.0673, 0.8619], ["Be", 0.658, 0.4687, 0.8127], ["Be", 0.025, 0.7574, 0.9459], ["O", 0.405, 0.5956, 0.7948], ["O", 0.5908, 0.1941, 0.8587], ["Be", 0.4674, 0.534, 0.7729], ["Be", 0.4246, 0.3076, 0.8987], ["Be", 0.6496, 0.3659, 0.6776], ["O", 0.2379, 0.6883, 0.7616], ["O", 0.0363, 0.825, 0.9138], ["Be", 0.1233, 0.7285, 0.6655], ["Be", 0.6583, 0.1463, 0.6626], ["Be", 0.7719, 0.9708, 0.8833], ["Be", 0.5204, 0.7944, 0.8759], ["O", 0.688, 0.8324, 0.6486], ["O", 0.0893, 0.258, 0.7863], ["O", 0.0238, 0.5926, 0.9038], ["O", 0.6006, 0.7047, 0.8734], ["O", 0.1696, 0.8905, 0.7883], ["O", 0.15, 0.02, 0.8737], ["Be", 0.2012, 0.9436, 0.8513], ["O", 0.5797, 0.3601, 0.9113], ["O", 0.7714, 0.7783, 0.9239], ["Be", 0.3548, 0.5237, 0.6595], ["O", 0.7578, 0.4096, 0.8145], ["O", 0.7819, 0.6006, 0.7419], ["Be", 0.7467, 0.7188, 0.7312], ["Be", 0.7974, 0.9835, 0.6645], ["O", 0.3066, 0.2968, 0.9205], ["O", 0.1734, 0.8661, 0.6457], ["O", 0.8782, 0.9558, 0.8632], ["O", 0.88, 0.1791, 0.7441], ["O", 0.9408, 0.3161, 0.9183], ["Be", 0.3185, 0.996, 0.9519], ["Be", 0.8762, 0.7718, 0.9032], ["O", 0.2004, 0.3738, 0.6493], ["O", 0.1555, 0.4262, 0.7391], ["Be", 0.4323, 0.1924, 0.7572], ["Be", 0.67, 0.684, 0.6645], ["Be", 0.0946, 0.728, 0.7115], ["O", 0.7804, 0.4896, 0.6907], ["Be", 0.2924, 0.648, 0.7883], ["Be", 0.3736, 0.29, 0.9495], ["O", 0.9534, 0.9814, 0.9635], ["Si", 0.7053, 0.6662, 0.8553], ["O", 0.0075, 0.5779, 0.7263], ["Be", 0.8731, 0.3771, 0.8004], ["O", 0.6587, 0.6883, 0.701], ["Be", 0.2432, 0.7234, 0.8484], ["Be", 0.0853, 0.9188, 0.6689], ["Be", 0.2447, 0.3928, 0.9309], ["O", 0.3369, 0.6605, 0.6477], ["Be", 0.8548, 0.5443, 0.7203], ["O", 0.6931, 0.183, 0.7008], ["O", 0.5061, 0.537, 0.6488], ["O", 0.5999, 0.5005, 0.8425], ["O", 0.3709, 0.697, 0.9643], ["Be", 0.1507, 0.3529, 0.8521], ["Si", 0.022, 0.3121, 0.7598], ["O", 0.0713, 0.1987, 0.8435], ["O", 0.7936, 0.1241, 0.6482], ["O", 0.6371, 0.136, 0.9099], ["Be", 0.4351, 0.4169, 0.8511], ["O", 0.335, 0.2039, 0.6477], ["O", 0.4993, 0.2738, 0.6946], ["Be", 0.826, 0.9203, 0.8299], ["O", 0.7589, 0.7544, 0.8226], ["O", 0.1029, 0.4431, 0.871], ["O", 0.6652, 0.8733, 0.965], ["O", 0.812, 0.0316, 0.9171], ["O", 0.3112, 0.1767, 0.7803], ["O", 0.5137, 0.02, 0.6495], ["O", 0.6342, 0.957, 0.8687], ["Be", 0.1021, 0.5508, 0.7471], ["Si", 0.8386, 0.1614, 0.7074], ["Be", 0.0255, 0.7097, 0.8836], ["O", 0.8833, 0.6746, 0.9639], ["O", 0.1518, 0.3422, 0.9615], ["O", 0.4708, 0.8405, 0.9198], ["Be", 0.9585, 0.1833, 0.8164], ["O", 0.2527, 0.2927, 0.6985], ["O", 0.289, 0.5344, 0.9146], ["O", 0.2228, 0.0359, 0.6923], ["O", 0.1734, 0.8524, 0.9648], ["O", 0.8439, 0.6819, 0.8743], ["O", 0.6752, 0.3464, 0.9649], ["O", 0.3209, 0.4661, 0.8503], ["Be", 0.6208, 0.0857, 0.8752], ["Be", 0.5057, 0.8562, 0.9538], ["Be", 0.7153, 0.7061, 0.7887], ["Be", 0.2895, 0.4386, 0.7207], ["O", 0.7576, 0.8079, 0.762], ["Be", 0.8847, 0.6099, 0.6689], ["O", 0.7946, 0.6555, 0.6474], ["O", 0.3565, 0.7132, 0.8688], ["Si", 0.331, 0.2059, 0.6835], ["O", 0.8718, 0.2679, 0.8234], ["Si", 0.8092, 0.919, 0.942], ["Be", 0.4775, 0.9949, 0.9185], ["O", 0.6113, 0.5312, 0.7854], ["O", 0.98, 0.4272, 0.7742], ["Be", 0.9913, 0.3489, 0.952], ["Be", 0.0959, 0.9197, 0.7608], ["O", 0.0064, 0.573, 0.6494], ["O", 0.9862, 0.2783, 0.6914], ["O", 0.441, 0.505, 0.7398], ["O", 0.8627, 0.021, 0.8043], ["Be", 0.6191, 0.4138, 0.9436], ["Be", 0.3433, 0.5853, 0.8266], ["Be", 0.2055, 0.8083, 0.7643], ["O", 0.0049, 0.7571, 0.6857], ["Be", 0.8742, 0.9659, 0.7723], ["Be", 0.6536, 0.4705, 0.7556], ["Be", 0.3168, 0.6839, 0.6816], ["O", 0.9985, 0.9918, 0.6507], ["Si", 0.9725, 0.4343, 0.892], ["Be", 0.5045, 0.6041, 0.7116], ["O", 0.5897, 0.3103, 0.7508], ["O", 0.0348, 0.0188, 0.7625], ["O", 0.4943, 0.4471, 0.9622], ["Be", 0.1817, 0.9599, 0.9022], ["O", 0.2376, 0.6431, 0.82], ["O", 0.8442, 0.19, 0.964], ["O", 0.4743, 0.9858, 0.9649], ["Be", 0.2802, 0.0401, 0.8], ["Be", 0.5646, 0.2036, 0.7205], ["O", 0.2302, 0.7478, 0.6921], ["Be", 0.4404, 0.1734, 0.8504], ["O", 0.7973, 0.0003, 0.6981], ["Be", 0.3541, 0.6801, 0.9292], ["Be", 0.7657, 0.31, 0.8414], ["O", 0.8167, 0.3711, 0.8755]]}, "structure_after_r2scan": {"lattice_angstrom": [[9.228, 5.328, 0.0], [-9.228, 5.328, 0.0], [0.0, 0.0, 44.794]], "sites_fractional": [["Si", 0.0, 0.5127, 0.6136], ["Si", 0.1686, 0.84, 0.6094], ["Si", 0.002, 0.9974, 0.6135], ["Si", 0.1681, 0.3375, 0.6123], ["Si", 0.334, 0.6685, 0.6108], ["Si", 0.3335, 0.1723, 0.6114], ["Si", 0.5019, 0.5047, 0.6112], ["Si", 0.6678, 0.8325, 0.611], ["Si", 0.499, 0.0019, 0.613], ["Si", 0.6665, 0.3278, 0.6111], ["Si", 0.8262, 0.6648, 0.6106], ["Si", 0.8263, 0.1595, 0.6119], ["C", 0.1689, 0.6706, 0.5974], ["C", 0.3356, 0.0064, 0.5974], ["C", 0.1647, 0.1685, 0.5984], ["C", 0.3332, 0.501, 0.5971], ["C", 0.5008, 0.8352, 0.5984], ["C", 0.5024, 0.3368, 0.5983], ["C", 0.6645, 0.6677, 0.5962], ["C", 0.8362, 0.9994, 0.598], ["C", 0.6657, 0.1644, 0.5965], ["C", 0.8307, 0.4994, 0.5979], ["C", 0.9968, 0.8313, 0.5973], ["C", 0.9972, 0.3365, 0.6014], ["Si", 0.1669, 0.6669, 0.5555], ["Si", 0.3344, 0.0017, 0.5556], ["Si", 0.1657, 0.1666, 0.5561], ["Si", 0.3334, 0.4999, 0.5554], ["Si", 0.5002, 0.8339, 0.5559], ["Si", 0.5006, 0.334, 0.5558], ["Si", 0.6661, 0.6667, 0.5549], ["Si", 0.8342, 0.9997, 0.5559], ["Si", 0.6663, 0.1658, 0.5553], ["Si", 0.833, 0.4996, 0.5558], ["Si", 0.9988, 0.8329, 0.5556], ["Si", 0.9991, 0.3339, 0.5569], ["C", 0.1667, 0.5, 0.5416], ["C", 0.3333, 0.8333, 0.5416], ["C", 0.1667, 1.0, 0.5416], ["C", 0.3333, 0.3333, 0.5416], ["C", 0.5, 0.6667, 0.5416], ["C", 0.5, 0.1667, 0.5416], ["C", 0.6667, 0.5, 0.5416], ["C", 0.8333, 0.8333, 0.5416], ["C", 0.6667, 1.0, 0.5416], ["C", 0.8333, 0.3333, 0.5416], ["C", 0.0, 0.6667, 0.5416], ["C", 0.0, 0.1667, 0.5416], ["Si", 0.1667, 0.5, 0.4994], ["Si", 0.3333, 0.8333, 0.4994], ["Si", 0.1667, 1.0, 0.4994], ["Si", 0.3333, 0.3333, 0.4994], ["Si", 0.5, 0.6667, 0.4994], ["Si", 0.5, 0.1667, 0.4994], ["Si", 0.6667, 0.5, 0.4994], ["Si", 0.8333, 0.8333, 0.4994], ["Si", 0.6667, 1.0, 0.4994], ["Si", 0.8333, 0.3333, 0.4994], ["Si", 0.0, 0.6667, 0.4994], ["Si", 0.0, 0.1667, 0.4994], ["C", 0.1667, 0.6667, 0.4853], ["C", 0.3333, 0.0, 0.4853], ["C", 0.1667, 0.1667, 0.4853], ["C", 0.3333, 0.5, 0.4853], ["C", 0.5, 0.8333, 0.4853], ["C", 0.5, 0.3333, 0.4853], ["C", 0.6667, 0.6667, 0.4853], ["C", 0.8333, 0.0, 0.4853], ["C", 0.6667, 0.1667, 0.4853], ["C", 0.8333, 0.5, 0.4853], ["C", 0.0, 0.8333, 0.4853], ["C", 0.0, 0.3333, 0.4853], ["Si", 0.1667, 0.6667, 0.4431], ["Si", 0.3333, 0.0, 0.4431], ["Si", 0.1667, 0.1667, 0.4431], ["Si", 0.3333, 0.5, 0.4431], ["Si", 0.5, 0.8333, 0.4431], ["Si", 0.5, 0.3333, 0.4431], ["Si", 0.6667, 0.6667, 0.4431], ["Si", 0.8333, 0.0, 0.4431], ["Si", 0.6667, 0.1667, 0.4431], ["Si", 0.8333, 0.5, 0.4431], ["Si", 0.0, 0.8333, 0.4431], ["Si", 0.0, 0.3333, 0.4431], ["C", 1.0, 0.5, 0.4292], ["C", 0.1667, 0.8333, 0.4292], ["C", 0.0, 0.0, 0.4292], ["C", 0.1667, 0.3333, 0.4292], ["C", 0.3333, 0.6667, 0.4292], ["C", 0.3333, 0.1667, 0.4292], ["C", 0.5, 0.5, 0.4292], ["C", 0.6667, 0.8333, 0.4292], ["C", 0.5, 1.0, 0.4292], ["C", 0.6667, 0.3333, 0.4292], ["C", 0.8333, 0.6667, 0.4292], ["C", 0.8333, 0.1667, 0.4292], ["Si", 1.0, 0.5, 0.3869], ["Si", 0.1667, 0.8333, 0.3869], ["Si", 0.0, 0.0, 0.3869], ["Si", 0.1667, 0.3333, 0.3869], ["Si", 0.3333, 0.6667, 0.3869], ["Si", 0.3333, 0.1667, 0.3869], ["Si", 0.5, 0.5, 0.3869], ["Si", 0.6667, 0.8333, 0.3869], ["Si", 0.5, 1.0, 0.3869], ["Si", 0.6667, 0.3333, 0.3869], ["Si", 0.8333, 0.6667, 0.3869], ["Si", 0.8333, 0.1667, 0.3869], ["C", 0.1667, 0.6667, 0.3729], ["C", 0.3333, 0.0, 0.3729], ["C", 0.1667, 0.1667, 0.3729], ["C", 0.3333, 0.5, 0.3729], ["C", 0.5, 0.8333, 0.3729], ["C", 0.5, 0.3333, 0.3729], ["C", 0.6667, 0.6667, 0.3729], ["C", 0.8333, 0.0, 0.3729], ["C", 0.6667, 0.1667, 0.3729], ["C", 0.8333, 0.5, 0.3729], ["C", 0.0, 0.8333, 0.3729], ["C", 0.0, 0.3333, 0.3729], ["H", 0.1667, 0.6667, 0.349], ["H", 0.3333, 0.0, 0.349], ["H", 0.1667, 0.1667, 0.349], ["H", 0.3333, 0.5, 0.349], ["H", 0.5, 0.8333, 0.349], ["H", 0.5, 0.3333, 0.349], ["H", 0.6667, 0.6667, 0.349], ["H", 0.8333, 0.0, 0.349], ["H", 0.6667, 0.1667, 0.349], ["H", 0.8333, 0.5, 0.349], ["H", 0.0, 0.8333, 0.349], ["H", 0.0, 0.3333, 0.349], ["Si", 0.0004, 0.4968, 0.9999], ["Si", 0.1657, 0.8323, 0.0016], ["Si", 0.991, 0.9936, 0.9996], ["Si", 0.1629, 0.3321, 0.9985], ["Si", 0.3347, 0.6653, 0.0001], ["Si", 0.3329, 0.1609, 0.0025], ["Si", 0.4995, 0.4884, 0.9981], ["Si", 0.6656, 0.8342, 0.0018], ["Si", 0.4974, 0.9995, 0.0014], ["Si", 0.6696, 0.3336, 0.0002], ["Si", 0.8429, 0.664, 0.9987], ["Si", 0.832, 0.1673, 0.0001], ["C", 0.1678, 0.6657, 0.0137], ["C", 0.332, 0.9965, 0.0156], ["C", 0.163, 0.1635, 0.0121], ["C", 0.3344, 0.4964, 0.0121], ["C", 0.4994, 0.8324, 0.0148], ["C", 0.4996, 0.3288, 0.015], ["C", 0.6677, 0.6631, 0.0105], ["C", 0.8311, 0.9996, 0.0147], ["C", 0.6652, 0.1647, 0.0138], ["C", 0.835, 0.4982, 0.0147], ["C", 0.0, 0.8338, 0.0146], ["C", 0.9998, 0.3303, 0.0146], ["Si", 0.1666, 0.6662, 0.0561], ["Si", 0.3332, 0.9993, 0.0571], ["Si", 0.1651, 0.166, 0.0557], ["Si", 0.3333, 0.4988, 0.0555], ["Si", 0.4999, 0.8334, 0.0567], ["Si", 0.5002, 0.3329, 0.0565], ["Si", 0.6667, 0.6652, 0.0552], ["Si", 0.8332, 0.0004, 0.0565], ["Si", 0.6666, 0.1665, 0.0562], ["Si", 0.8339, 0.4997, 0.0562], ["Si", 0.9998, 0.8333, 0.0563], ["Si", 0.9999, 0.3326, 0.0562], ["C", 0.1667, 0.5, 0.0701], ["C", 0.3333, 0.8333, 0.0701], ["C", 0.1667, 1.0, 0.0701], ["C", 0.3333, 0.3333, 0.0701], ["C", 0.5, 0.6667, 0.0701], ["C", 0.5, 0.1667, 0.0701], ["C", 0.6667, 0.5, 0.0701], ["C", 0.8333, 0.8333, 0.0701], ["C", 0.6667, 1.0, 0.0701], ["C", 0.8333, 0.3333, 0.0701], ["C", 0.0, 0.6667, 0.0701], ["C", 0.0, 0.1667, 0.0701], ["Si", 0.1667, 0.5, 0.1124], ["Si", 0.3333, 0.8333, 0.1124], ["Si", 0.1667, 1.0, 0.1124], ["Si", 0.3333, 0.3333, 0.1124], ["Si", 0.5, 0.6667, 0.1124], ["Si", 0.5, 0.1667, 0.1124], ["Si", 0.6667, 0.5, 0.1124], ["Si", 0.8333, 0.8333, 0.1124], ["Si", 0.6667, 1.0, 0.1124], ["Si", 0.8333, 0.3333, 0.1124], ["Si", 0.0, 0.6667, 0.1124], ["Si", 0.0, 0.1667, 0.1124], ["C", 0.1667, 0.6667, 0.1265], ["C", 0.3333, 0.0, 0.1265], ["C", 0.1667, 0.1667, 0.1265], ["C", 0.3333, 0.5, 0.1265], ["C", 0.5, 0.8333, 0.1265], ["C", 0.5, 0.3333, 0.1265], ["C", 0.6667, 0.6667, 0.1265], ["C", 0.8333, 0.0, 0.1265], ["C", 0.6667, 0.1667, 0.1265], ["C", 0.8333, 0.5, 0.1265], ["C", 0.0, 0.8333, 0.1265], ["C", 0.0, 0.3333, 0.1265], ["Si", 0.1667, 0.6667, 0.1686], ["Si", 0.3333, 0.0, 0.1686], ["Si", 0.1667, 0.1667, 0.1686], ["Si", 0.3333, 0.5, 0.1686], ["Si", 0.5, 0.8333, 0.1686], ["Si", 0.5, 0.3333, 0.1686], ["Si", 0.6667, 0.6667, 0.1686], ["Si", 0.8333, 0.0, 0.1686], ["Si", 0.6667, 0.1667, 0.1686], ["Si", 0.8333, 0.5, 0.1686], ["Si", 0.0, 0.8333, 0.1686], ["Si", 0.0, 0.3333, 0.1686], ["C", 1.0, 0.5, 0.1826], ["C", 0.1667, 0.8333, 0.1826], ["C", 0.0, 0.0, 0.1826], ["C", 0.1667, 0.3333, 0.1826], ["C", 0.3333, 0.6667, 0.1826], ["C", 0.3333, 0.1667, 0.1826], ["C", 0.5, 0.5, 0.1826], ["C", 0.6667, 0.8333, 0.1826], ["C", 0.5, 1.0, 0.1826], ["C", 0.6667, 0.3333, 0.1826], ["C", 0.8333, 0.6667, 0.1826], ["C", 0.8333, 0.1667, 0.1826], ["Si", 1.0, 0.5, 0.2248], ["Si", 0.1667, 0.8333, 0.2248], ["Si", 0.0, 0.0, 0.2248], ["Si", 0.1667, 0.3333, 0.2248], ["Si", 0.3333, 0.6667, 0.2248], ["Si", 0.3333, 0.1667, 0.2248], ["Si", 0.5, 0.5, 0.2248], ["Si", 0.6667, 0.8333, 0.2248], ["Si", 0.5, 1.0, 0.2248], ["Si", 0.6667, 0.3333, 0.2248], ["Si", 0.8333, 0.6667, 0.2248], ["Si", 0.8333, 0.1667, 0.2248], ["C", 0.1667, 0.6667, 0.2389], ["C", 0.3333, 0.0, 0.2389], ["C", 0.1667, 0.1667, 0.2389], ["C", 0.3333, 0.5, 0.2389], ["C", 0.5, 0.8333, 0.2389], ["C", 0.5, 0.3333, 0.2389], ["C", 0.6667, 0.6667, 0.2389], ["C", 0.8333, 0.0, 0.2389], ["C", 0.6667, 0.1667, 0.2389], ["C", 0.8333, 0.5, 0.2389], ["C", 0.0, 0.8333, 0.2389], ["C", 0.0, 0.3333, 0.2389], ["H", 0.1667, 0.6667, 0.2628], ["H", 0.3333, 0.0, 0.2628], ["H", 0.1667, 0.1667, 0.2628], ["H", 0.3333, 0.5, 0.2628], ["H", 0.5, 0.8333, 0.2628], ["H", 0.5, 0.3333, 0.2628], ["H", 0.6667, 0.6667, 0.2628], ["H", 0.8333, 0.0, 0.2628], ["H", 0.6667, 0.1667, 0.2628], ["H", 0.8333, 0.5, 0.2628], ["H", 0.0, 0.8333, 0.2628], ["H", 0.0, 0.3333, 0.2628], ["O", 0.4147, 0.0515, 0.7335], ["Be", 0.1491, 0.1389, 0.7751], ["Be", 0.272, 0.5374, 0.8796], ["O", 0.3362, 0.1457, 0.9656], ["Be", 0.794, 0.1558, 0.9272], ["Be", 0.6549, 0.2732, 0.892], ["Be", 0.2779, 0.9544, 0.7155], ["O", 0.1485, 0.8387, 0.7355], ["O", 0.1416, 0.7654, 0.8575], ["O", 0.3929, 0.2545, 0.8655], ["O", 0.0113, 0.4855, 0.9646], ["O", 0.3309, 0.997, 0.9169], ["Be", 0.1176, 0.279, 0.6781], ["O", 0.356, 0.5584, 0.6945], ["O", 0.329, 0.0262, 0.831], ["O", 0.665, 0.2971, 0.6472], ["Be", 0.0412, 0.0479, 0.8613], ["Be", 0.6539, 0.4462, 0.8122], ["Be", 0.0238, 0.7545, 0.9466], ["O", 0.4003, 0.5744, 0.7939], ["O", 0.5858, 0.1723, 0.8585], ["Be", 0.4634, 0.5127, 0.7721], ["Be", 0.4184, 0.2878, 0.8987], ["Be", 0.6451, 0.3563, 0.6771], ["O", 0.236, 0.6691, 0.7605], ["O", 0.0339, 0.8091, 0.9134], ["Be", 0.1218, 0.7183, 0.6648], ["Be", 0.6532, 0.1413, 0.6614], ["Be", 0.7694, 0.9515, 0.8834], ["Be", 0.5182, 0.7747, 0.8726], ["O", 0.6814, 0.8226, 0.6479], ["O", 0.0836, 0.2359, 0.7852], ["O", 0.0241, 0.576, 0.9014], ["O", 0.5957, 0.6839, 0.8716], ["O", 0.1667, 0.8687, 0.7877], ["O", 0.1461, 0.0, 0.8729], ["Be", 0.1973, 0.9241, 0.8505], ["O", 0.5758, 0.345, 0.9107], ["O", 0.7692, 0.7694, 0.9225], ["Be", 0.3516, 0.513, 0.6588], ["O", 0.7551, 0.3889, 0.8139], ["O", 0.7766, 0.579, 0.7411], ["Be", 0.7411, 0.6977, 0.7307], ["Be", 0.7674, 0.9711, 0.6645], ["O", 0.303, 0.2884, 0.9198], ["O", 0.1734, 0.8553, 0.6452], ["O", 0.875, 0.9369, 0.8628], ["O", 0.8743, 0.1644, 0.7434], ["O", 0.9416, 0.3038, 0.9181], ["Be", 0.316, 0.9931, 0.9519], ["Be", 0.8733, 0.7546, 0.903], ["O", 0.1975, 0.3642, 0.6489], ["O", 0.1506, 0.407, 0.7383], ["Be", 0.428, 0.1676, 0.7562], ["Be", 0.6665, 0.6736, 0.6637], ["Be", 0.0907, 0.712, 0.7108], ["O", 0.7785, 0.4789, 0.6895], ["Be", 0.2859, 0.6246, 0.7874], ["Be", 0.3681, 0.2856, 0.9494], ["O", 0.9507, 0.972, 0.9631], ["Si", 0.7023, 0.6442, 0.8548], ["O", 0.0051, 0.5597, 0.725], ["Be", 0.8706, 0.3571, 0.7999], ["O", 0.6546, 0.6737, 0.7006], ["Be", 0.235, 0.7002, 0.8467], ["Be", 0.0863, 0.9098, 0.6679], ["Be", 0.2415, 0.3852, 0.9305], ["O", 0.3337, 0.6509, 0.6474], ["Be", 0.8521, 0.5269, 0.7192], ["O", 0.6905, 0.1758, 0.7], ["O", 0.5038, 0.5291, 0.6483], ["O", 0.5971, 0.4782, 0.8421], ["O", 0.3667, 0.6891, 0.9641], ["Be", 0.15, 0.3317, 0.8518], ["Si", 0.0176, 0.2937, 0.7592], ["O", 0.0693, 0.1782, 0.8424], ["O", 0.785, 0.1154, 0.6476], ["O", 0.6364, 0.1228, 0.9098], ["Be", 0.4329, 0.3968, 0.8512], ["O", 0.3335, 0.1952, 0.6473], ["O", 0.4961, 0.2612, 0.6942], ["Be", 0.8231, 0.8981, 0.8296], ["O", 0.7576, 0.7322, 0.8221], ["O", 0.1008, 0.4221, 0.8702], ["O", 0.6618, 0.8635, 0.9642], ["O", 0.812, 0.0206, 0.9166], ["O", 0.3048, 0.1521, 0.7789], ["O", 0.5091, 0.0137, 0.6488], ["O", 0.6325, 0.9388, 0.8684], ["Be", 0.0993, 0.5327, 0.746], ["Si", 0.832, 0.149, 0.707], ["Be", 0.0209, 0.6909, 0.8821], ["O", 0.8814, 0.6705, 0.9637], ["O", 0.151, 0.3367, 0.9612], ["O", 0.4634, 0.8315, 0.9198], ["Be", 0.9538, 0.161, 0.8157], ["O", 0.248, 0.2776, 0.6977], ["O", 0.2871, 0.5265, 0.914], ["O", 0.2235, 0.0221, 0.6917], ["O", 0.1723, 0.8499, 0.9645], ["O", 0.8407, 0.6625, 0.8742], ["O", 0.6739, 0.3413, 0.9645], ["O", 0.3189, 0.4455, 0.8495], ["Be", 0.6169, 0.066, 0.8757], ["Be", 0.5005, 0.8466, 0.9538], ["Be", 0.7105, 0.6832, 0.7884], ["Be", 0.2854, 0.4209, 0.72], ["O", 0.7512, 0.7849, 0.7617], ["Be", 0.8825, 0.6006, 0.668], ["O", 0.7931, 0.6488, 0.6469], ["O", 0.3538, 0.6957, 0.8667], ["Si", 0.3281, 0.1921, 0.6829], ["O", 0.8665, 0.2448, 0.8224], ["Si", 0.8066, 0.9076, 0.9417], ["Be", 0.4758, 0.9874, 0.92], ["O", 0.607, 0.5089, 0.7849], ["O", 0.9768, 0.4093, 0.7736], ["Be", 0.989, 0.3413, 0.952], ["Be", 0.0929, 0.8991, 0.7602], ["O", 0.0045, 0.5648, 0.6487], ["O", 0.9804, 0.2598, 0.6905], ["O", 0.438, 0.4876, 0.7389], ["O", 0.8585, 0.9976, 0.8039], ["Be", 0.6139, 0.4031, 0.943], ["Be", 0.3364, 0.5608, 0.8255], ["Be", 0.2032, 0.7888, 0.7633], ["O", 0.0033, 0.7451, 0.6853], ["Be", 0.8694, 0.9411, 0.7722], ["Be", 0.6504, 0.4486, 0.7553], ["Be", 0.3151, 0.6732, 0.6812], ["O", 0.0094, 0.9868, 0.6499], ["Si", 0.9709, 0.4163, 0.8909], ["Be", 0.5001, 0.5893, 0.711], ["O", 0.5847, 0.2887, 0.7503], ["O", 0.029, 0.9959, 0.7617], ["O", 0.4909, 0.4417, 0.9615], ["Be", 0.1786, 0.9454, 0.9021], ["O", 0.2277, 0.6153, 0.8189], ["O", 0.8428, 0.1828, 0.9636], ["O", 0.4728, 0.9807, 0.9642], ["Be", 0.2754, 0.0185, 0.7993], ["Be", 0.5615, 0.1871, 0.7195], ["O", 0.2315, 0.7414, 0.6917], ["Be", 0.4357, 0.152, 0.8504], ["O", 0.7789, 0.9851, 0.6977], ["Be", 0.349, 0.6719, 0.929], ["Be", 0.7625, 0.2879, 0.8407], ["O", 0.8142, 0.3502, 0.8746]]}, "definitions": "The barrier for holes is the channel's valence edge less the insulator's, and that for electrons is the insulator's conduction edge less the channel's. By our own rule, the glass's valence edge passes over one filled level for every 20 anions, which in oxides usually puts it 0.2 to 0.7 eV under the highest, and with nitrogen can put it further. Its conduction edge passes over up to as many empty levels that are spread over fewer than ten atoms.", "run_times": ["r²SCAN and HSE06 on the channel's crystal (8 atoms): 8 s on 16 vCPUs (Intel Xeon).", "melt, quench and vibrations of the glass with PET-MAD, 6 runs (145 atoms): 2,583 to 5,007 s each on 4 vCPUs (AMD EPYC).", "r²SCAN relaxation of the glass in the DFT code, 6 runs (145 atoms): 66 to 202 s each on 16 vCPUs (AMD EPYC).", "levels of the glass in the DFT code, once with HSE06 and twice with dielectric-dependent PBE0, 6 runs (145 atoms): 202 to 421 s each on 16 vCPUs (AMD EPYC, Intel Xeon).", "melt and quench of the insulator on the channel with PET-MAD, 10 runs (316 atoms): 1,033 to 3,113 s each on 16 vCPUs (AMD EPYC, Intel Xeon).", "r²SCAN relaxation of the stack in the DFT code, 10 runs (412 atoms): 125 to 394 s each on 16 vCPUs (AMD EPYC, Intel Xeon)."]}